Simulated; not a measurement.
{"formula": "CuAlS2", "space_group": "I-42d", "property": "the elastic constants, and the bulk, shear and Young's moduli", "method": {"name": "small strains, starting from the crystal as relaxed in AM05", "program": "VASP 6.6.1", "run_in": "AM05", "as_run": ["VASP strained the relaxed crystal, in AM05."], "in_general": "The cell is strained slightly along each independent direction, its atoms are relaxed, and the elastic constants are read from the stresses, in the ground state's own method and magnetic order. The moduli are Hill's means for a dense polycrystal at 0 K. They say how a perfect crystal gives at first, and nothing of when it yields or breaks. Our DFT code, VASP or ABINIT gives the forces and stresses, and our own scripts fit the constants to them. Outside our DFT code they also relax the atoms, and they correct VASP's stress for its cutoff."}, "notes": ["VASP strained the relaxed crystal, in AM05."], "values": {"bulk_modulus_in_GPa": 88, "shear_modulus_in_GPa": 37, "Young's_modulus_in_GPa": 97}, "structure": {"cell": {"a": 5.266, "c": 10.474}, "sites": [["Cu", "4a", 0, 0, 0], ["Al", "4b", 0, 0, 0.5], ["S", "8d", 0.2524, 0.25, 0.125]], "relaxed_in": "AM05", "starting_structure": "a measured one from the Crystallography Open Database"}, "notes_on_the_results": {"notes": ["Elastic constants in GPa (atoms relaxed under strains of about 1%, x along a and y in the plane of a and b): C₁₁ = 117, C₁₂ = 70.3, C₁₃ = 73.6, C₃₃ = 122, C₄₄ = 50.7, C₆₆ = 49.9.", "A polycrystal, by Hill's mean: bulk modulus 87.8 GPa, shear modulus 36.8 GPa, Young's modulus 97.0 GPa, Poisson's ratio 0.32."]}, "run_times": {"this_calculation": ["The learned potential PET-OMat, finite-difference Hessian to precondition DFT's relaxation, 4 runs (8 atoms): 10 to 11 s each on 4 vCPUs (AMD EPYC), summing to 42 s.", "VASP, AM05 relaxation in a fixed cell for the elastic constants, 4 runs (8 atoms, 147 k-points, 3 steps): 63 to 84 s each on 16 vCPUs, summing to 5.0 min.", "Together these used 83 vCPU-minutes."]}}